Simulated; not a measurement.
{"formula": "Au(SeO3)Cl", "space_group": "P-1", "property": "point defect", "of": {"defect": "interstitial Cl"}, "method": {"name": "r²SCAN+rVV10 supercell at one k-point, searched from several starting structures in PBEsol, corrected for its size, and set against HSE06's band edges", "program": "VASP 6.6.1, with our DFT code for the band edges and the permittivity, and pydefect 0.10.1 for the correction"}, "notes": ["Charges from +1 to −1 were calculated, in a supercell of 72 atoms whose images lie 10.8 Å apart. There, at one mean-value k-point, away from Γ, VASP relaxed twelve defect structures with PBEsol, and then, with r²SCAN+rVV10, the best at each charge that the defect held. A relaxation stops, often at its first step in the second functional, once it is predicted to gain under 4 meV more in the first or 8 meV in the second, and that gain is counted. One that runs out of steps may have up to 50 meV left. The size correction (after Kumagai and Oba) uses a static permittivity of 4.0 to 8.3 by axis.", "Only its likeliest places were calculated, so a lower one may have been missed. Only the nearest neighbours are listed, so longer bonds may be left out. HSE06 often makes so wide a gap too narrow, by a few tenths of an eV or, in the widest, by over 2 eV, so levels may lie further from one edge or both than is given, and one just inside the true gap may be missed. The edges' error also passes into the formation energies of charged states, and of those with a shallow or localised carrier.", "The remaining notes are on the crystal's structure and ground state.", "In our tests on compounds of Rh, Ir, Pd, Pt or Au with oxygen or a halogen, the gap in r²SCAN+rVV10 was typically 30 to 50% narrower than HSE06's, which may itself be too wide."], "caution": "Some of these results are doubtful; see the notes after them.", "structure": {"cell": {"a": 4.171, "b": 9.725, "c": 10.543, "alpha": 80.25, "beta": 87.65, "gamma": 86.92}, "sites": [["Au", "1a", 0, 0, 0], ["Au", "1b", 0, 0, 0.5], ["Au", "2i", 0.003, 0.5801, 0.1864], ["Se", "2i", 0.2212, 0.7134, 0.8982], ["Se", "2i", 0.3072, 0.1337, 0.7263], ["Cl", "2i", 0.2719, 0.1992, 0.432], ["Cl", "2i", 0.357, 0.497, 0.654], ["O", "2i", 0.0288, 0.7628, 0.2457], ["O", "2i", 0.0864, 0.0043, 0.6831], ["O", "2i", 0.0695, 0.3982, 0.1261], ["O", "2i", 0.0886, 0.1706, 0.0699], ["O", "2i", 0.3447, 0.6468, 0.0502], ["O", "2i", 0.3766, 0.0459, 0.8788]], "relaxed_in": "r²SCAN+rVV10", "starting_structure": "a measured one from the Crystallography Open Database"}, "values": {"host_band_gap_eV": 2.75, "stable_charges": null, "transition_levels": [{"charges": "+1/0", "above_valence_band_eV": null, "below_conduction_band_eV": null}, {"charges": "0/-1", "above_valence_band_eV": null, "below_conduction_band_eV": null}], "formation_energy_with_fermi_level_at_valence_band_top_eV": {"+1": 0.03, "0": null, "-1": 4.07}, "formation_energy_with_fermi_level_in_mid_gap_eV": null, "growth_for_these_energies": {"chemical_potentials_from_elements_at_0_K_eV": {"Cl": -0.63}, "in_equilibrium_with": ["elemental Au", "solid AuCl₂ from the Materials Project", "solid SeO₂ from the Materials Project"]}, "opposite_growth": {"chemical_potentials_from_elements_at_0_K_eV": {"Cl": -0.71}, "in_equilibrium_with": ["elemental Au", "solid Au₂(Se₂O₅)(SeO₃)₂ from the Materials Project", "solid SeO₂ from the Materials Project"], "adds_to_formation_energy_eV": 0.08}, "unpaired_electrons": {"+1": 0, "0": 1, "-1": 0}}, "ground_state": {"method": "r²SCAN+rVV10", "program": "our DFT code", "energy_above_hull_meV_per_atom": 0, "magnetic_order": "none"}, "notes_on_the_results": {"notes": ["Aligned by the mean electrostatic potential, HSE06's valence-band top lies 0.65 eV below r²SCAN+rVV10's, and its conduction-band bottom 0.46 eV above r²SCAN+rVV10's, whose gap is 1.65 eV with the supercell's settings. These values leave out spin–orbit coupling, which hardly changes the ground state's gap. Unless it is said below, a deep level stays put while those edges move, so its depth changes by that edge's shift.", "The charges' crossing (+1/−1) lies 2.02 eV above the valence-band top.", "At a charge of −1, it has 2 Au at 2.74 Å, 2 Se at 2.93 to 2.96 Å, 2 O at 3.10 Å and 2 Cl at 3.31 Å, and 2 Cl atoms have moved 1.6 Å away from it. At a charge of +1, it has 2 Cl at 2.29 Å. At a charge of 0 the defect has the localised electron. 42% of its orbital is on one Au, with 28% in all on three O and 10% on one Cl nearby. The Au's 3 bonds to O, of 2.00 Å, lengthen by between 0.08 and 0.12 Å, and its bond to Cl, of 2.31 Å, lengthens by 0.15 Å. Another bond of 2.29 Å, between two Cl, lengthens by 0.17 Å.", "By these energies the crystal can't form from Cl₂ and O₂ at 1000 K and 1 bar (−1.20 eV for Cl and −1.10 eV for O), so the growth that needs the least of those gases is taken, whether or not it is the best. From its element at 0 K, whatever else that would form, it costs 0.63 eV less.", "These further numbers aren't settled. The distortion that traps the electron costs 0.55 eV, so that its light would peak at 1.26 eV.", "At a charge of 0 the electron is loosely trapped. In our tests such ones came out up to 1.1 eV deeper than in HSE06, so that charge's energy and levels aren't settled. That charge may be the lowest in mid-gap, so the energy there isn't settled.", "These numbers aren't settled, and are only for information. The charges that came out stable are +1, 0 and −1. With the Fermi level at the valence-band top, the formation energy came out at 1.83 eV at a charge of 0. A localised carrier's energy is from an orbital of the distorted cell without it, and moves with its band edge from r²SCAN to HSE06. Counted from the valence-band top, the runs put the level (+1/0) at 1.80 eV and the level (0/−1) at 2.24 eV. In mid-gap the formation energy came out at 1.40 eV.", "The supercell's shape and volume were held, and the strain around this Cl reaches its images, so the formation energies may be too high or too low."], "on_the_method": {"known_error": "This sort of defect wasn't checked systematically, but donors' levels deeper than 0.1 eV were 0.4 eV from measured ones on average, and anion vacancies' 0.6 eV; formation energies were 0.5 eV off for Schottky and Frenkel pairs, nearly all in halides, and a like calculation of neutral oxygen vacancies was 0.8 eV off."}}, "run_times": {"this_property": ["Our DFT code, r²SCAN single point (24 atoms, 24 k-points): 25 s on 4 vCPUs (AMD EPYC).", "Our DFT code, r²SCAN single point (24 atoms, 96 k-points): 20 s on 16 vCPUs (AMD EPYC).", "Our DFT code, r²SCAN single point with band energies, 3 runs (24 atoms, 24 k-points): from 13 s (bands at 30 k-points) to 21 s (bands at 109 k-points) on 16 vCPUs (AMD EPYC), summing to 54 s.", "Our DFT code, HSE06 single point with band energies (24 atoms, 24 k-points, bands at 1 k-point): 4.6 min on 16 vCPUs (Intel Xeon).", "Our DFT code, r²SCAN single point with band energies (24 atoms, 56 k-points, bands at 4 k-points): 14 s on 16 vCPUs (Intel Xeon).", "Our DFT code, r²SCAN DFPT Γ-point phonons, permittivity and Born charges with their ground state (24 atoms, 40 k-points, further k-points of its own for the field's response): 4.0 min on 16 vCPUs (Intel Xeon).", "pydefect, finite-size charge corrections, 15 runs: 2 to 4 s each on 4 vCPUs, summing to 44 s.", "Its runs, timed or not, include those on the perfect crystal, and any on an element, but not those behind its hull of competing phases."]}}